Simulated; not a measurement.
{"formula": "Ba2MgAlSi2", "space_group": "Ibam", "property": "Bader charges", "method": {"name": "r²SCAN, with Bader's analysis of the density", "program": "our DFT code", "known_error": "In our tests on over 100 crystals, our DFT code's and VASP's mean charges of an element differed by 0.01 e in the median, and by about 0.3 e at most, in perchlorates, where our DFT code's match a calculation with all the electrons."}, "notes": ["A Bader charge is not an oxidation state: in a salt it's usually smaller, and in an alloy it also counts how the atoms share the space.", "Our own script averages the atoms' charges, and gives any maximum of the density on a bond between two like atoms of a non-metal or metalloid to those atoms.", "Electrons between the atoms, as in an electride, count as an atom's unless the density has a maximum there."], "caution": "The crystal's structure or ground state is in some doubt; see the notes after the results.", "values": {"mean_charges_e": {"Ba": 1.01, "Mg": 1.5, "Al": 1.39, "Si": -2.46}, "mean_basin_volumes_Å3": {"Ba": 31.8, "Mg": 7.1, "Al": 11.2, "Si": 40.2}}, "structure": {"cell": {"a": 6.399, "b": 15.868, "c": 6.393}, "sites": [["Ba", "8j", 0.2501, 0.1694, 0], ["Mg", "4a", 0, 0, 0.25], ["Al", "4b", 0.5, 0, 0.25], ["Si", "8j", 0.2342, 0.4071, 0]], "relaxed_in": "r²SCAN", "starting_structure": "a calculated one from the Alexandria database"}, "ground_state": {"method": "r²SCAN", "program": "our DFT code", "energy_above_hull_meV_per_atom": 63, "magnetic_order": "ferromagnetic", "kind_of_order_is_decided_in_this_method": false}, "notes_on_the_results": {"notes": ["The remaining notes are on the crystal's structure and ground state.", "The magnetic order is undecided, since the lowest states are too close to rank with confidence. DFT often gives a metal weak moments that the real one lacks, so this one's may not be real."]}, "run_times": {"this_property": ["Our DFT code, r²SCAN single point with Bader charges (12 atoms, 256 k-points, spin-polarised): 35 s on 16 vCPUs (Intel Xeon)."]}}